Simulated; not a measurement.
{"formula": "Mg3RhGa3", "space_group": "C2/m", "property": "relaxed structure and formation energy", "method": {"name": "r²SCAN", "program": "dft", "known_error": "On alloys and other crystals with few anions or none in our tests, it missed measured formation enthalpies by 0.05 eV per atom and volumes by 1.5% on average. Its competing phases and elements may have used any of our builds. Put on one zero, their energies agreed within 0.13 meV per atom in nine of ten, but about one magnetic run in fifty ended in another state."}, "notes": ["A learned potential took the relaxation's first steps, and DFT finished it. No distortion of lower symmetry was looked for, except any that an order of spins or orbitals brings, so the crystal may be unstable against one.", "The hull is built from a list of measured and predicted phases of these elements, in the same method. Most of those were relaxed by a learned potential and then loosely by DFT, which in a few left the potential's cell as it was.", "In our tests the cohesive energies of 22 transition metals missed by 0.4 eV per atom on average, and a compound carries its elements' errors in proportion.", "The states at the Fermi level are averaged over about 0.1 eV.", "A label such as Mg1 counts that element's sites, in the structure's order.", "The formation energy is relative to hcp Mg, fcc Rh and α-Ga.", "Our list of phases has no other structure of this formula, so none was compared."], "structure": {"cell": {"a": 10.024, "b": 3.687, "c": 14.425, "beta": 106.69}, "sites": [["Mg", "4i", 0.0091, 0, 0.375], ["Mg", "4i", 0.1186, 0, 0.9216], ["Mg", "4i", 0.2513, 0, 0.2413], ["Rh", "4i", 0.2753, 0, 0.6224], ["Ga", "4i", 0.3566, 0, 0.4699], ["Ga", "4i", 0.3917, 0, 0.9238], ["Ga", "4i", 0.4765, 0, 0.7729]], "relaxed_in": "r²SCAN", "before_relaxation": {"source": "a calculated one from the Alexandria database", "space_group": "C2/m", "cell": {"a": 9.969, "b": 3.833, "c": 14.456, "beta": 106.9}, "sites": [["Mg", "4i", 0.0103, 0, 0.3755], ["Mg", "4i", 0.1142, 0, 0.9231], ["Mg", "4i", 0.248, 0, 0.2414], ["Rh", "4i", 0.2747, 0, 0.6227], ["Ga", "4i", 0.3545, 0, 0.4687], ["Ga", "4i", 0.3891, 0, 0.9238], ["Ga", "4i", 0.4795, 0, 0.7732]]}}, "values": {"formation_energy_eV_per_atom": -0.338, "energy_above_hull_meV_per_atom": 55, "cohesive_energy_eV_per_atom": 3.06, "band_gap_eV": 0.0, "states_at_fermi_level_per_eV_per_atom": 0.34, "unenhanced_sommerfeld_coefficient_mJ_per_K2_per_mol_of_atoms": 0.8, "density_g_per_cm3": 5.01, "volume_Å3_per_atom": 18.24, "magnetic_order": "none", "dimensions_of_bonding": 3, "is_polar": false, "nearest_neighbours_Å": {"Rh–Ga": 2.43, "Ga–Ga": 2.55, "Mg–Ga": 2.73, "Mg–Rh": 2.76}, "neighbours": {"Mg1": "3 Rh (2 at 2.83 and 1 at 2.86 Å), 6 Ga (2 at 2.85, 2 at 2.91 and 2 at 2.97 Å) and 2 Mg at 3.31 Å", "Mg2": "7 Ga at 2.73 to 2.93 Å and 4 Mg (2 at 3.47 and 2 at 3.52 Å)", "Mg3": "2 Rh at 2.76 Å, 6 Ga at 2.79 to 3.16 Å and 5 Mg (2 at 3.31, 1 at 3.51 and 2 at 3.52 Å)", "Rh": "4 Ga (2 at 2.43, 1 at 2.50 and 1 at 2.56 Å) and 5 Mg (2 at 2.76, 2 at 2.83 and 1 at 2.86 Å)", "Ga1": "3 Rh (2 at 2.43 and 1 at 2.56 Å), 1 Ga at 2.75 Å and 5 Mg (2 at 2.91, 2 at 2.97 and 1 at 3.16 Å) [2 more Ga at 3.13 Å]", "Ga2": "2 Ga at 2.55 and 2.61 Å and 7 Mg at 2.73 to 3.03 Å", "Ga3": "1 Rh at 2.50 Å, 1 Ga at 2.55 Å and 7 Mg at 2.79 to 2.90 Å"}, "shortest_distances_of_other_pairs_Å": {"Rh–Rh": 3.69}, "lowest_mixture_of_other_formulas": [{"formula": "MgRhGa2", "space_group": "P2_1/c", "share_of_atoms": 0.571, "formation_energy_eV_per_atom": -0.572, "structure_is_by_analogy": true}, {"formula": "Mg2Ga", "space_group": "P-62c", "share_of_atoms": 0.429, "formation_energy_eV_per_atom": -0.154, "structure_is_from": "the Materials Project"}], "energy_above_that_mixture_meV_per_atom": 55}, "notes_on_the_results": {"notes": ["No lower state came from starting with parallel or opposed spins."]}, "run_times": {"relaxation_and_ground_state": ["The learned potential PET-MAD, first guess at the structure, which DFT may not use (14 atoms): 12 s on 4 vCPUs (Intel Xeon).", "r²SCAN single point, 3 runs (14 atoms): from 19 s (120 k-points, light settings) to 25 s (144 k-points, light settings) on 4 vCPUs (Intel Xeon), summing to 69 s.", "r²SCAN single point, 8 runs: from 7 s (14 atoms, 120 k-points, spin-polarised, light settings) to 13 s (28 atoms, 72 k-points, spin-polarised, light settings) on 16 vCPUs (AMD EPYC), summing to 80 s.", "r²SCAN relaxation, 2 runs (14 atoms, 144 k-points): 7 s (2 steps) and 16 s (9 steps) on 16 vCPUs (AMD EPYC).", "r²SCAN single point with band energies (14 atoms, 216 k-points, bands at 253 k-points): 15 s on 16 vCPUs (AMD EPYC).", "Together these used 37 vCPU-minutes."]}}